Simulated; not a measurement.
{"formula": "Co3O4", "space_group": "Fd-3m", "property": "the optical frequencies, with the atoms that move in each", "method": {"name": "lattice dynamics at Γ, starting from the crystal as relaxed in HSEsol", "program": "our DFT code", "run_in": "HSEsol", "as_run": ["Our DFT code calculated the vibrations at Γ by perturbation theory in HSEsol, for the relaxed crystal, in its magnetic order and averaged over that order's domains. The force constants come from a coarser k-mesh than usual, on which soft polar vibrations come out too soft."], "in_general": "The harmonic frequencies at the zone centre of the primitive cell are calculated in the ground state's own method and magnetic order, for a metal or an insulator. They leave out the longitudinal shift, anharmonicity and the rest of the zone, so they can't show that a crystal is stable. Against 15 or more crystals' measurements, r²SCAN's and HSE06's highest frequency was typically 2 or 3% off, more if soft. Our DFT code gives the force constants, or VASP the forces on displaced atoms, from which our own scripts take them. The scripts impose the crystal's symmetry and the acoustic sum rule, and find the modes."}, "notes": ["Our DFT code calculated the vibrations at Γ by perturbation theory in HSEsol, for the relaxed crystal, in its magnetic order and averaged over that order's domains. The force constants come from a coarser k-mesh than usual, on which soft polar vibrations come out too soft."], "values": {"lowest_optical_vibration_at_Γ_in_cm⁻¹": 209, "highest_vibration_at_Γ_without_the_longitudinal_shift_in_cm⁻¹": 757}, "structure": {"origin_choice": 2, "cell": {"a": 7.978}, "sites": [["Co", "8a", 0.125, 0.125, 0.125], ["Co", "16d", 0.5, 0.5, 0.5], ["O", "32e", 0.2644, 0.2644, 0.2644]], "relaxed_in": "HSEsol", "starting_structure": "a measured one from the Crystallography Open Database"}, "notes_on_the_results": {"notes": ["Optical vibrations at Γ in cm⁻¹, each with the element that has the largest share of its kinetic energy: 209 (×3, 93% Co), 233 (×3, 88% Co), 257 (×3, 76% Co), 392 (×2, 97% Co), 419 (×3, 92% Co), 503 (×3, 100% O), 507 (100% Co), 539 (×2, 100% O), 553 (×2, 97% O), 561 (×3, 76% O), 574 (×3, 96% O), 598 (×3, 70% O), 671 (×3, 97% O), 705 (×3, 84% O), 727 (100% O), 757 (100% O). In a polar crystal these are the transverse frequencies.", "Each element's frequency in cm⁻¹, if one of its atoms moved in every primitive cell, all in step, with the other atoms held, as a root mean square over sites and directions: Co 361 and O 582. The root mean square of all the frequencies at Γ, with the three acoustic ones as zero, is 500 cm⁻¹."]}, "run_times": {"this_calculation": ["Our DFT code, HSEsol DFPT Γ-point phonons with their ground state (28 atoms, 25 k-points, spin-polarised): 91 min on 32 vCPUs (AMD EPYC)."]}}